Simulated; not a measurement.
{"formula": "C13H11BrN2O", "space_group": "P-1", "property": "orbital make-up of the electronic states", "method": {"name": "r²SCAN+rVV10, with Löwdin's projections of the states", "program": "our DFT code", "known_error": "In our tests on 61 crystals, our DFT code and VASP agreed within 0.05 eV on a centre and 1 point on a share nine times in ten, but another choice of orbitals often changes a share by 10 to 60% of itself, and typically moves a centre by 0.1 eV, or by 0.3 for an early metal's d and 0.7 for a metal's p."}, "notes": ["Our DFT code projects the states on free atoms' orbitals, made orthogonal by Löwdin's method, and our own script averages over energy, so counts and shares are approximate.", "A shell's centre is the mean energy of the middle 80% of its filled states, over all its element's atoms, and its marks are the means around their 10% and 90% points. Its count includes its share of the bonds, so a formally empty shell has one too.", "Energies are from the valence-band top, and states are counted down to −12 eV. A shell may have gaps between its marks, so its centre is a mean and needn't be a level. Weight in a distant band can pull a mark far out, and the centre too.", "The shares of the highest filled and the lowest empty state are means over any states that are degenerate with them. Those within 0.3 eV can differ, since a flatter band nearby can outweigh that state.", "The rest of the states lies in shells that aren't named, such as most elements' outer s, or in no orbital, as between the atoms.", "These states are calculated without spin–orbit coupling, which would split Br 4p.", "The remaining notes are on the crystal's structure and ground state.", "In a crystal of molecules, the gap in r²SCAN+rVV10 was typically 35 to 45% narrower than by G₀W₀ in our tests."], "caution": "Some of these results are doubtful; see the notes after them.", "structure": {"cell": {"a": 4.296, "b": 9.325, "c": 13.948, "alpha": 92.23, "beta": 95.17, "gamma": 95.02}, "sites": [["C", "2i", 0.0567, 0.1989, 0.2718], ["C", "2i", 0.0822, 0.7715, 0.5376], ["C", "2i", 0.1311, 0.3285, 0.428], ["C", "2i", 0.1546, 0.902, 0.6913], ["C", "2i", 0.2055, 0.3148, 0.3325], ["C", "2i", 0.2236, 0.8877, 0.5966], ["C", "2i", 0.2742, 0.8771, 0.0764], ["C", "2i", 0.2812, 0.8342, 0.1707], ["C", "2i", 0.2744, 0.4817, 0.8223], ["C", "2i", 0.4174, 0.7965, 0.0103], ["C", "2i", 0.4355, 0.417, 0.297], ["C", "2i", 0.4366, 0.3561, 0.8619], ["C", "2i", 0.4331, 0.3216, 0.958], ["H", "2i", 0.1045, 0.4405, 0.7621], ["H", "2i", 0.1579, 0.9714, 0.0568], ["H", "2i", 0.1471, 0.5302, 0.8777], ["H", "2i", 0.1696, 0.8945, 0.2242], ["H", "2i", 0.2426, 0.4185, 0.4739], ["H", "2i", 0.2765, 0.2689, 0.1697], ["H", "2i", 0.2671, 0.9909, 0.7379], ["H", "2i", 0.3126, 0.3858, 1.0069], ["H", "2i", 0.3911, 0.966, 0.5695], ["H", "2i", 0.4106, 0.8248, 0.9356], ["H", "2i", 0.4441, 0.4997, 0.6519], ["O", "2i", 0.1175, 0.1842, 0.1797], ["N", "2i", 0.42, 0.7199, 0.2015], ["N", "2i", 0.4981, 0.4095, 0.2087], ["Br", "2i", 0.1977, 0.7474, 0.4099]], "relaxed_in": "r²SCAN+rVV10", "starting_structure": "a measured one from the Crystallography Open Database"}, "values": {"filled_shells": {"C 2p": {"electrons_per_atom": 2.8, "centre_eV": -5.28, "lower_mark_eV": -9.8, "upper_mark_eV": -1.4}, "H 1s": {"electrons_per_atom": 0.7, "centre_eV": -6.21, "lower_mark_eV": -10.3, "upper_mark_eV": -3.0}, "O 2p": {"electrons_per_atom": 4.6, "centre_eV": -4.92, "lower_mark_eV": -9.3, "upper_mark_eV": -1.1}, "N 2p": {"electrons_per_atom": 3.5, "centre_eV": -3.83, "lower_mark_eV": -9.1, "upper_mark_eV": -1.1}, "Br 4p": {"electrons_per_atom": 5.0, "centre_eV": -2.57, "lower_mark_eV": -5.5, "upper_mark_eV": -1.1}}, "shares_within_0.3_eV_of_the_valence_band_top_percent": {"C 2p": 58, "Br 4p": 17, "O 2p": 17, "N 2p": 7, "the rest": 1}, "shares_within_0.3_eV_of_the_conduction_band_bottom_percent": {"C 2p": 69, "N 2p": 22, "O 2p": 2, "H 1s": 2, "the rest": 4}, "shares_of_the_highest_filled_state_percent": {"C 2p": 56, "O 2p": 15, "Br 4p": 14, "N 2p": 12, "the rest": 2}, "shares_of_the_lowest_empty_state_percent": {"C 2p": 69, "N 2p": 23, "H 1s": 2, "O 2p": 2, "the rest": 5}}, "ground_state": {"method": "r²SCAN+rVV10", "program": "our DFT code", "energy_above_hull_meV_per_atom": 266, "magnetic_order": "none"}, "notes_on_the_results": {"notes": ["What a shell has below the lowest energy that is counted, as in the 2s bands of N, O and F, is left out, so its count can be short. That limit may run through a band here, so the marks and centres of H 1s may depend on it.", "The remaining notes are on the crystal's structure and ground state.", "Its volume ends 8% smaller than in the measured structure from which it began. The calculation leaves out thermal and zero-point expansion."]}, "run_times": {"this_property": ["Our DFT code, r²SCAN+rVV10 single point with density of states (56 atoms, 54 k-points, 312-point k-mesh for the density of states): 2.1 min on 16 vCPUs (Intel Xeon)."]}}